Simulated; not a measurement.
{"title": "HCl splitting its H–Cl bond, from starts over Ga and AsH, on GaAs(100)-(2×2), ending in As dimers with one H each", "sort": "an etchant's dissociation", "process": "chemical etching, by neutral molecules or atoms in a vacuum, with no ions, light or solvent", "equation": "*AsH + HCl(g) → Cl (on 2 Ga) + *AsH–H", "notation": "A star marks an atom that is bound to the rest of the solid, a dot a dangling bond, and (g) one molecule or atom in the gas.", "surface": "GaAs(100)-(2×2), ending in As dimers with one H each.", "molecules": ["HCl, hydrogen chloride"], "series": [{"series": "A molecule parts over two of the surface's atoms (the proton's relay: none; the surface: GaAs(100)-(2×2), ending in As dimers with one H each; the atoms to which its halves are drawn: Ga and AsH)", "what_changes": "the etchant", "here": "HCl"}, {"series": "A molecule parts over two of the surface's atoms (the etchant: HCl; the surface: GaAs(100)-(2×2), ending in As dimers with one H each; the atoms to which its halves are drawn: Ga and AsH)", "what_changes": "the proton's relay", "here": "none"}, {"series": "A molecule parts over two of the surface's atoms (the etchant: HCl; the proton's relay: none; the atoms to which its halves are drawn: a cation and AsH)", "what_changes": "the surface and its site", "here": "GaAs(100)-(2×2), ending in As dimers with one H each; Ga and AsH"}], "method": {"slab": "The slab was cut from the bulk crystal, with 9 atomic layers and a back of As dimers with one H each, which fills its bands. The lowest 4 layers and their H are held. For this record DFT relaxed all but the 36 held atoms of the slab's 80 (Ga₃₂As₄₀H₈), in a periodic cell of 11.30 by 11.30 Å at 90° (1.28 nm²) that is 30 Å high.", "dft": "Plane-wave PAW DFT, with a cutoff of 510 eV (around which the plane waves fade out), a 2×2 mesh of k-points shifted from Γ by 0.5 and 0.5 of a step, Gaussian smearing of 0.01 eV and a dipole correction. Each gas is one molecule in a box, at the same cutoff. Structures were converged on r²SCAN+rVV10's own forces, to 0.03 eV/Å unless a doubt says otherwise, by our optimiser, in which a learned potential only chooses the next point. Each energy is then a single point with a search for lower electronic states, magnetic ones included. The values in HSE06-D3(BJ), rev-vdW-DF2, RPBE and ωB97M-V are such single points on r²SCAN+rVV10's structures, and not those methods' own minima or saddles. RPBE has no dispersion term, so can put a state that dispersion binds, as it does a large adsorbed molecule, far too high.", "search": "Paths were searched with the potential PET-MAD (PET-MAD-S 1.6, learned from r²SCAN without spin), with D3(BJ) added. From 2 choices of reacting atoms it relaxed 96 poses with the bonds half made, tried to climb from 2 of them to saddles, and drove the bonds from 10 other starts, and found 12 paths, repeats included. The choices were of these sorts: over two bonded atoms; over two atoms that aren't bonded. 4 of the lowest paths were then tried in DFT. The record gives one that runs downhill from the gas if there is one, and otherwise the lowest, preferring those without side reactions. Each saddle has a negative curvature in DFT, and was followed down on both sides. A lower path, or another reaction altogether, may exist. Any barrier between the gas and the path's start wasn't searched for in DFT. Beside those counts, a second search from 22 new starts, with another learned potential, offered DFT two further paths.", "zero_point_terms": "They are harmonic, from the vibrations of 10 atoms at and around the reacting bonds, with all the others held.", "warnings": "The optimiser's points go through the program's interface for dynamics, which can warn of a trajectory's energy whenever the search jumps to an unrelated structure. A real change of electronic state at a given structure shows against its single point, and is then listed as a doubt."}, "known_errors": ["This sort of step hasn't been checked against measurements. Where 17 saddles from the same search were set against experiments, mostly for small molecules on silicon and metals, r²SCAN+rVV10's energy from the gas was off by 0.38 eV on average (70% of their mean size), and too low in 16.", "In a random 44 steps with a whole barrier, a harder search from another seed moved that by a mean 0.04 eV (3%), and lowered no highest saddle by over 0.05 eV, but in two it found only a barrier 0.3 or 0.5 eV (5 or 48%) higher. Of eight with a partial or stray path, it lowered one by 1.05 eV (75% of those barriers' mean). Of 11 with no barrier, it gave a saddle in one. ", "Energies are electronic ones, extrapolated to no smearing, with no zero-point, thermal or entropy terms and no spin–orbit coupling. They hold for this slab and coverage, and the slab's size wasn't varied for this case."], "reacting_bonds": {"mechanism_searched": "The molecule's Cl is drawn towards Ga, but may end elsewhere. Its H goes to AsH.", "site_and_mechanism": "over two bonded atoms", "bonds_to_form": ["As69–H82"], "bonds_to_break": ["Cl81–H82"], "pairs_that_the_search_drew_together": ["Ga57–Cl81"]}, "outcome": "One saddle was found on the path.", "values": [{"quantity": "barrier", "definition": "The energy of the saddle less that of the path's start.", "eV": {"r²SCAN+rVV10": 0.89, "HSE06-D3(BJ)": 1.01, "rev-vdW-DF2": 0.78, "RPBE": 0.9, "ωB97M-V": 1.11}, "agreement": "The slab's 4 methods with dispersion span 0.33 eV, or 37% of r²SCAN+rVV10's value.", "zero_point_term_to_add_eV": {"r²SCAN+rVV10": -0.08}}, {"quantity": "saddle's energy from the gas", "definition": "The energy of the saddle less that of the reactants apart. It's negative where the saddle lies below the gas's level.", "eV": {"r²SCAN+rVV10": 0.56, "HSE06-D3(BJ)": 0.63, "rev-vdW-DF2": 0.5, "RPBE": 0.97, "ωB97M-V": 0.78}, "agreement": "The slab's 4 methods with dispersion agree on the sign, and span 0.28 eV, or 50% of r²SCAN+rVV10's value. RPBE, without dispersion, has the same sign as r²SCAN+rVV10.", "zero_point_term_to_add_eV": {"r²SCAN+rVV10": -0.05}}, {"quantity": "reverse barrier", "definition": "The energy of the saddle less that of the path's end.", "eV": {"r²SCAN+rVV10": 1.24, "HSE06-D3(BJ)": 1.2, "rev-vdW-DF2": 1.19, "RPBE": 1.34, "ωB97M-V": 1.5}, "agreement": "The slab's 4 methods with dispersion span 0.31 eV, or 25% of r²SCAN+rVV10's value.", "zero_point_term_to_add_eV": {"r²SCAN+rVV10": -0.09}}, {"quantity": "largest rise", "definition": "Each method's own largest rise from one state to a later one, between the reactants and the products, among the states that it calculated. In r²SCAN+rVV10 it's from the path's start to the saddle.", "eV": {"r²SCAN+rVV10": 0.89, "HSE06-D3(BJ)": 1.01, "rev-vdW-DF2": 0.78, "RPBE": 0.97, "ωB97M-V": 1.11}, "agreement": "The slab's 4 methods with dispersion span 0.33 eV, or 37% of r²SCAN+rVV10's value.", "zero_point_term_to_add_eV": {"r²SCAN+rVV10": -0.08}}, {"quantity": "adsorption energy", "definition": "The energy of the path's start less that of the reactants apart. It's negative where the gas binds, before it reacts. Only places near the reacting sites were searched.", "eV": {"r²SCAN+rVV10": -0.33, "HSE06-D3(BJ)": -0.38, "rev-vdW-DF2": -0.28, "RPBE": 0.06, "ωB97M-V": -0.32}, "agreement": "The slab's 4 methods with dispersion agree on the sign, and span 0.10 eV, or 30% of r²SCAN+rVV10's value. RPBE, without dispersion, has the opposite sign to r²SCAN+rVV10.", "zero_point_term_to_add_eV": {"r²SCAN+rVV10": 0.03}}, {"quantity": "reaction energy", "definition": "The energy of the path's end less that of the reactants apart. It's negative where the step releases energy. The product is the minimum in which this path ends, and may not be the lowest.", "eV": {"r²SCAN+rVV10": -0.68, "HSE06-D3(BJ)": -0.57, "rev-vdW-DF2": -0.69, "RPBE": -0.37, "ωB97M-V": -0.71}, "agreement": "The slab's 4 methods with dispersion agree on the sign, and span 0.14 eV, or 21% of r²SCAN+rVV10's value. RPBE, without dispersion, has the same sign as r²SCAN+rVV10.", "zero_point_term_to_add_eV": {"r²SCAN+rVV10": 0.04}}], "rate_constants": {"about": "log₁₀ of rates in s⁻¹ over one saddle at one site, by harmonic transition-state theory. Each takes its method's energies, and r²SCAN+rVV10's quantum vibrations of the atoms that the zero-point terms cover, with those under 50 cm⁻¹ raised to that. The spread is that of the methods with dispersion. It isn't the whole error, since tunnelling, other paths, anharmonic motion and the other atoms' entropy are left out. None is given where a barrier is too low for the theory, or from a molecule that the method binds by under 3kT. They haven't been checked against measurements, and aren't rates of growth or etching.", "tables": [{"of": "From the gas over the saddle. It's for a free site and an ideal gas at 1 Torr, and holds while adsorbed molecules mostly desorb again. None is given where they would mostly fill the site.", "rates": [{"celsius": 25, "log10_per_second": {"r²SCAN+rVV10": -5.7, "HSE06-D3(BJ)": -6.8, "rev-vdW-DF2": -4.6, "RPBE": -12.5, "ωB97M-V": -9.5}, "spread_in_decades": 4.9}, {"celsius": 250, "log10_per_second": {"r²SCAN+rVV10": -1.9, "HSE06-D3(BJ)": -2.5, "rev-vdW-DF2": -1.3, "RPBE": -5.8, "ωB97M-V": -4.0}, "spread_in_decades": 2.7}, {"celsius": 600, "log10_per_second": {"r²SCAN+rVV10": 0.2, "HSE06-D3(BJ)": -0.1, "rev-vdW-DF2": 0.6, "RPBE": -2.1, "ωB97M-V": -1.0}, "spread_in_decades": 1.6}]}, {"of": "From the path's start over the saddle. The molecule can desorb instead, so this doesn't rank gases by how readily they react.", "rates": [{"celsius": 25, "log10_per_second": {"r²SCAN+rVV10": -1.6, "HSE06-D3(BJ)": -3.6, "rev-vdW-DF2": 0.3, "RPBE": null, "ωB97M-V": -5.2}, "spread_in_decades": 5.5}, {"celsius": 250, "log10_per_second": {"r²SCAN+rVV10": 4.4, "HSE06-D3(BJ)": 3.2, "rev-vdW-DF2": 5.4, "RPBE": null, "ωB97M-V": 2.3}, "spread_in_decades": 3.1}, {"celsius": 600, "log10_per_second": {"r²SCAN+rVV10": 7.5, "HSE06-D3(BJ)": 6.9, "rev-vdW-DF2": 8.2, "RPBE": null, "ωB97M-V": 6.3}, "spread_in_decades": 1.9}]}, {"of": "Backwards from the path's end over the saddle.", "rates": [{"celsius": 25, "log10_per_second": {"r²SCAN+rVV10": -7.3, "HSE06-D3(BJ)": -6.6, "rev-vdW-DF2": -6.5, "RPBE": -9.0, "ωB97M-V": -11.7}, "spread_in_decades": 5.2}, {"celsius": 250, "log10_per_second": {"r²SCAN+rVV10": 1.1, "HSE06-D3(BJ)": 1.6, "rev-vdW-DF2": 1.6, "RPBE": 0.2, "ωB97M-V": -1.3}, "spread_in_decades": 2.9}, {"celsius": 600, "log10_per_second": {"r²SCAN+rVV10": 5.7, "HSE06-D3(BJ)": 5.9, "rev-vdW-DF2": 6.0, "RPBE": 5.1, "ωB97M-V": 4.2}, "spread_in_decades": 1.8}]}]}, "notes": ["A separate search over sites and conformers found no product of this equation alone that lies more than 0.05 eV below this path's."], "states": {"about": "All of these are r²SCAN+rVV10's, unless a key names another method. An atom's number is its place in the cell, and a bonded neighbour is any atom within about 1.3 times the sum of the covalent radii, which at a saddle can be a mere contact. Energies count from the surface before the step, with any arriving gas far away. An imaginary wavenumber is from DFT's curvature along a direction that the optimiser's model gave, so its size is a lower limit. Stiff vibrations are the harmonic ones above 1300 cm⁻¹, of the atoms around the reacting bonds alone. Bader's charges are left out where their basins were doubtful, and on a slab with covalent bonds between like atoms, where their signs can mislead. Löwdin's are on another scale, and are too positive by the electrons that their orbitals miss, as their mean shows. A slab's gap and edges are those of the whole thin slab at its k-points, surface states and underside included, so they aren't the material's own. Those points omit Γ, so they can overstate even the slab's gap, and serve only to compare states. Where a molecule has no bound empty level, its LUMO is a state of its box. The dipole is the whole cell's, and is positive where its positive end is on top.", "in_order": [{"state": "the surface before the step", "is": "a minimum", "stiff_vibrations_per_cm": [2186], "bonded_neighbours_Å": {"Ga57": "As54 2.43, As70 2.46, As49 2.50, As69 2.51", "As69": "H79 1.51, As66 2.49, Ga57 2.51, Ga64 2.51"}, "loewdin_charges_e": {"Ga57": 0.07, "As69": 0.15, "mean of all atoms": 0.03}, "gap_eV": {"r²SCAN+rVV10": 1.52, "HSE06-D3(BJ)": 1.95}, "band_edges_from_the_vacuum_eV": {"r²SCAN+rVV10": {"highest_filled": -5.05, "lowest_empty": -3.53}, "HSE06-D3(BJ)": {"highest_filled": -5.25, "lowest_empty": -3.29}}, "dipole_e_Å": 0.02}, {"state": "the arriving gas", "is": "a molecule of HCl", "lengths_Å": {"Cl81–H82": 1.28}, "stiff_vibrations_per_cm": [2972], "bonded_neighbours_Å": {"Cl81": "H82 1.28", "H82": "Cl81 1.28"}, "loewdin_charges_e": {"Cl81": -0.19, "H82": 0.28, "mean of all atoms": 0.05}, "homo_lumo_gap_eV": {"r²SCAN+rVV10": 7.77, "HSE06-D3(BJ)": 8.29}}, {"state": "the path's start", "is": "a minimum", "energy_eV": -0.33, "lengths_Å": {"As69–H82": 3.75, "Cl81–H82": 1.31, "Ga57–Cl81": 3.77}, "stiff_vibrations_per_cm": [2200, 2528], "bonded_neighbours_Å": {"Ga57": "As54 2.43, As70 2.46, As49 2.49, As69 2.51", "As69": "H79 1.51, As66 2.49, Ga57 2.51, Ga64 2.51", "Cl81": "H82 1.31", "H82": "Cl81 1.31"}, "loewdin_charges_e": {"Ga57": 0.06, "As69": 0.16, "Cl81": -0.19, "H82": 0.23, "mean of all atoms": 0.03}, "gap_eV": {"r²SCAN+rVV10": 1.52, "HSE06-D3(BJ)": 1.95}, "dipole_e_Å": -0.06}, {"state": "the saddle", "is": "a saddle", "energy_eV": 0.56, "lengths_Å": {"As69–H82": 1.72, "Cl81–H82": 1.63, "Ga57–Cl81": 2.9}, "angles_deg": {"Cl81–H82–As69": 158}, "imaginary_wavenumber_per_cm": 358, "stiff_vibrations_per_cm": [2193], "bonded_neighbours_Å": {"Ga57": "As70 2.42, As49 2.44, As54 2.46", "As69": "H79 1.51, H82 1.72, As66 2.46, Ga64 2.54", "Cl81": "H82 1.63", "H82": "Cl81 1.63, As69 1.72"}, "loewdin_charges_e": {"Ga57": 0.23, "As69": 0.12, "Cl81": -0.35, "H82": 0.12, "mean of all atoms": 0.03}, "gap_eV": {"r²SCAN+rVV10": 1.51, "HSE06-D3(BJ)": 1.94}, "dipole_e_Å": -0.17, "other_bonds_since_the_reactants": "Ga57–As69 parted"}, {"state": "the path's end", "is": "a minimum", "energy_eV": -0.68, "lengths_Å": {"As69–H82": 1.52, "Cl81–H82": 3.11, "Ga57–Cl81": 2.44}, "stiff_vibrations_per_cm": [2147, 2163], "bonded_neighbours_Å": {"Ga57": "As54 2.42, As49 2.46, As70 2.47, Cl81 2.44", "As69": "H82 1.52, H79 1.52, As66 2.46", "Cl81": "Ga64 2.44, Ga57 2.44", "H82": "As69 1.52"}, "loewdin_charges_e": {"Ga57": 0.21, "As69": 0.1, "Cl81": -0.2, "H82": 0.01, "mean of all atoms": 0.03}, "gap_eV": {"r²SCAN+rVV10": 1.52, "HSE06-D3(BJ)": 1.96}, "dipole_e_Å": -0.06, "other_bonds_since_the_reactants": "Ga64–Cl81 formed, and Ga57–As69 and Ga64–As69 parted"}]}, "structures": {"about": "Positions in Å of the reacting groups and the atoms that hold them, with the vacuum along +z. The minima and saddles are r²SCAN+rVV10's. The slab is periodic in its plane, so two bonded atoms may be printed a cell apart.", "the path's start": "As49 7.06 4.23 15.91; As54 4.23 7.06 15.47; Ga57 5.60 5.87 17.08; Ga64 2.59 2.86 17.07; As66 1.89 6.56 18.63; As69 3.63 4.83 18.22; As70 6.57 7.57 18.58; H79 3.96 4.49 19.66; Cl81 7.10 4.37 20.19; H82 6.86 5.63 19.98", "the saddle": "As49 7.16 4.20 15.81; As54 4.24 6.95 15.59; Ga57 5.98 5.96 17.02; Ga64 2.53 2.93 17.11; As66 1.64 6.74 18.68; As69 3.20 4.83 18.66; As70 6.59 7.64 18.65; H79 2.73 4.22 19.97; Cl81 6.35 4.16 19.27; H82 4.86 4.79 19.08", "the path's end": "As49 7.12 4.21 15.85; As54 4.15 7.03 15.58; Ga57 5.67 5.82 17.01; Ga64 2.65 2.79 16.99; As66 1.06 7.41 18.65; As69 2.26 6.11 20.35; As70 6.55 7.48 18.61; H79 2.02 7.21 21.37; Cl81 4.22 4.23 18.17; H82 3.64 6.66 20.03"}, "run_times": ["search for the step's paths with the learned potential PET-MAD and D3(BJ) (82 atoms): 901 s on 16 vCPUs (AMD EPYC).", "starts for a second search with the learned potential PET-MAD and D3(BJ) (82 atoms): 153 s on 8 vCPUs (AMD EPYC).", "searches for saddles and their ends with a learned potential, and not DFT (82 atoms): 6 s on one shared H100.", "single points on a second search's paths with the learned potential PET-MAD and D3(BJ) (82 atoms): 39 s on 4 vCPUs (AMD EPYC).", "r²SCAN+rVV10 relaxation, with the learned potential PET-MAD choosing the steps, 7 runs (80 to 82 atoms): 97 to 285 s each on 16 vCPUs (Intel Xeon).", "r²SCAN+rVV10 single point, with a search for lower electronic states, 10 runs (80 to 82 atoms): 127 to 332 s each on 16 vCPUs (AMD EPYC, AMD EPYC 9755, Intel Xeon, Intel Xeon 6975P-C).", "r²SCAN+rVV10 relaxation of a molecule in the DFT code, with the learned potential PET-MAD choosing the steps (2 atoms): 11 s on 8 vCPUs (AMD EPYC).", "r²SCAN+rVV10 single point of a molecule in the DFT code, with a search for lower electronic states (2 atoms): 14 s on 8 vCPUs (AMD EPYC).", "r²SCAN+rVV10 search for saddles and their ends in the DFT code, with the learned potential PET-MAD choosing the steps (82 atoms): 3,180 s on 16 vCPUs (Intel Xeon).", "search for the lowest product with the learned potential PET-MAD and D3(BJ) (82 atoms): 186 s on 16 vCPUs (Intel Xeon).", "rev-vdW-DF2 single point of a molecule in the DFT code, with a search for lower electronic states (2 atoms): 8 s on 8 vCPUs (AMD EPYC).", "RPBE single point of a molecule in the DFT code, with a search for lower electronic states (2 atoms): 5 s on 8 vCPUs (AMD EPYC).", "HSE06-D3(BJ) single point of a molecule in the DFT code, with a search for lower electronic states (2 atoms): 11 s on 8 vCPUs (AMD EPYC).", "ωB97M-V single point of a molecule in the DFT code, with a search for lower electronic states (2 atoms): 29 s on 8 vCPUs (AMD EPYC).", "rev-vdW-DF2 single point, with a search for lower electronic states (80 atoms): 130 s on 16 vCPUs (AMD EPYC).", "RPBE single point, with a search for lower electronic states (80 atoms): 490 s on 16 vCPUs (Intel Xeon).", "HSE06-D3(BJ) single point, with a search for lower electronic states (80 atoms): 28 s on one H100.", "ωB97M-V single point, with a search for lower electronic states (80 atoms): 67 s on one H100.", "rev-vdW-DF2 single points on 3 structures in the DFT code, with a search for lower electronic states (82 atoms): 1,939 s on 16 vCPUs (Intel Xeon).", "RPBE single points on 3 structures in the DFT code, with a search for lower electronic states (82 atoms): 302 s on 16 vCPUs (AMD EPYC).", "HSE06-D3(BJ) single points on 3 structures in the DFT code, with a search for lower electronic states (82 atoms): 80 s on one H100.", "ωB97M-V single points on 3 structures in the DFT code, with a search for lower electronic states (82 atoms): 200 s on one H100.", "r²SCAN+rVV10 force constants by finite differences in the DFT code, 4 runs (80 to 82 atoms): 1,067 to 1,968 s each on 16 vCPUs (AMD EPYC, Intel Xeon, Intel Xeon 6975P-C).", "r²SCAN+rVV10 force constants by finite differences in the DFT code (2 atoms): 21 s on 8 vCPUs (AMD EPYC)."]}